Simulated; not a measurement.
{"formula": "Cr5Al", "space_group": "Cmmm", "property": "magnetocrystalline anisotropy and orbital moments", "method": {"name": "r²SCAN with spin–orbit coupling, in the projected form, by second variation, summed by tetrahedra", "program": "dft", "known_error": "On 20 ferromagnetic metals in our tests, given their measured structures and orders, it had the measured easy direction for 16 and the anisotropy constant within a factor of two for 10, but another order can reverse its sign. r²SCAN has no unique form for spins that can tilt. On 60 random magnets with small cells, in the DFT code but with smearing, older PAW data and coarser k-meshes, the spin–orbit part in its multicollinear form, which we trust less, differed from the projected form's by a median of 21%, and had the other sign for 6. In the projected form, second variation came within 10% of self-consistent runs for 56 of the 58 of those that had both."}, "notes": ["The anisotropy field is 2K/M, the magnetic hardness is √(K/μ₀M²), and the bound on the energy product is for a coercivity as large as that field.", "The anisotropy is for 0 K, and includes the dipolar energy. We haven't tested the orbital moments against measurements.", "The remaining notes are on the crystal's structure and ground state.", "r²SCAN puts the magnetic metals Cr, Fe and Co too low in energy beside many of their compounds, so one that has been made can seem unstable, most of all where that element is among its competing phases.", "r²SCAN can give a metal moments that are too large, or that the real one lacks, and can choose the wrong order.", "r²SCAN's large moments on Cr made several metals' volumes over 5% too large in our tests."], "values": {"anisotropy_constant_MJ_per_m3": 0.01, "anisotropy_energy_meV_per_magnetic_atom": 0.001, "easy_axis": "a", "hard_axis": "b", "direction_is_clear_of_the_k_point_error": true, "anisotropy_field_T": 0.06, "magnetic_hardness_parameter": 0.26, "bound_on_the_energy_product_kJ_per_m3": 18, "spin_magnetisation_T": 0.44, "orbital_moments_μB": {"spins along a": {"Cr1": -0.009, "Cr2": -0.009, "Cr3": -0.01}, "spins along c": {"Cr1": -0.007, "Cr2": -0.009, "Cr3": -0.01}}}, "structure": {"cell": {"a": 4.22, "b": 12.638, "c": 2.994}, "sites": [["Cr", "2a", 0, 0, 0], ["Cr", "4i", 0, 0.3295, 0], ["Cr", "4j", 0, 0.1643, 0.5], ["Al", "2c", 0.5, 0, 0.5]], "relaxed_in": "r²SCAN", "starting_structure": "a calculated one from the Alexandria database"}, "ground_state": {"method": "r²SCAN", "program": "dft", "energy_above_hull_meV_per_atom": 19, "magnetic_order": "ferrimagnetic"}, "notes_on_the_results": {"notes": ["In the calculated order, spins are opposed in all of the Cr1–Cr3 pairs at 2.56 Å and in all of the Cr2–Cr3 pairs at 2.57 Å. An element's sites are numbered as they come in the structure. The real crystal's pattern can be another.", "Spin–orbit coupling is added to the collinear state by second variation. In r²SCAN the spin moments within atomic spheres are Cr1 2.55, Cr2 2.63, Cr3 −2.52, Al −0.04 μB.", "The easiest direction is a. Spins along c cost 0.0010 meV per magnetic atom more, and along b, the hardest, 0.0093. The barrier between the first two is K = 0.0105 MJ/m³, to within about 0.0007 from the k-points and how they are summed.", "In meV per magnetic atom, the energy along c less that along a is made of +0.0047 from spin–orbit coupling in second variation with smearing, −0.0001 from removing the smearing and −0.0036 from the dipolar fields between the atoms (without a sample's shape). Half the change in each element's spin–orbit energy is Cr +0.0044, Al +0.0002. That splits what two elements cause together equally between them, and would add up to the first part if second order were exact.", "Orbital moments are means over a site's atoms, projected on orthogonalised (Löwdin) atomic orbitals, in second variation, and positive where parallel to the atom's spin.", "The dipolar part is summed over the spin density of the run without spin–orbit coupling. It leaves out each atom's field on itself, taking an atom to be all the points that lie nearest to it. With touching spheres as the atoms, it would be −0.0031 meV per magnetic atom, in place of −0.0036.", "In its projected form, r²SCAN sees the spin density only along the direction that is being tested, so a tilt of the spins away from that direction has no exchange field.", "The finest k-mesh has 3,888 points. The directions' energies are summed on it by tetrahedra, which have no smearing but converge more slowly with the k-mesh. The density, the spin and orbital moments and the elements' shares have a Gaussian smearing of 0.1 eV. The PAW data and the cutoff, of 528 eV, are the defaults of the DFT code."]}, "run_times": {"this_property": ["r²SCAN single point (6 atoms, 486 k-points, spin-polarised): 21 s on 4 vCPUs (Intel Xeon).", "NumPy and SciPy, dipolar sum over the spin density: 4 s on 4 vCPUs (Intel Xeon).", "r²SCAN single point with force-theorem magnetic anisotropy, continued from the converged state (6 atoms, 486 k-points, 3,888-point k-mesh for the non-self-consistent bands, spin-polarised): 2.9 min on 4 vCPUs (Intel Xeon).", "Together these used 13 vCPU-minutes."]}}